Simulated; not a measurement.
{"formula": "ZnAl2SiO6", "space_group": "C2/c", "property": "orbital make-up of the electronic states", "method": {"name": "r²SCAN, with Löwdin's projections of the states", "program": "our DFT code", "known_error": "In our tests on 61 crystals, our DFT code and VASP agreed within 0.05 eV on a centre and 1 point on a share nine times in ten, but another choice of orbitals often changes a share by 10 to 60% of itself, and typically moves a centre by 0.1 eV, or by 0.3 for an early metal's d and 0.7 for a metal's p."}, "notes": ["Our DFT code projects the states on free atoms' orbitals, made orthogonal by Löwdin's method, and our own script averages over energy, so counts and shares are approximate.", "A shell's centre is the mean energy of the middle 80% of its filled states, over all its element's atoms, and its marks are the means around their 10% and 90% points. Its count includes its share of the bonds, so a formally empty shell has one too.", "What a shell has below the lowest energy that is counted, as in the 2s bands of N, O and F, is left out, so its count can be short.", "In our tests against measurement (in arXiv:1505.05245 and arXiv:2007.11150), r²SCAN put the d states of Zn and Cd 1.6 to 3.2 eV too high.", "Energies are from the valence-band top, and states are counted down to −12 eV, or −17 for Zn 3d. A shell may have gaps between its marks, so its centre is a mean and needn't be a level. Weight in a distant band can pull a mark far out, and the centre too.", "The shares of the highest filled and the lowest empty state are means over any states that are degenerate with them. Those within 0.3 eV can differ, since a flatter band nearby can outweigh that state.", "The remaining notes are on the crystal's structure and ground state.", "The gap in r²SCAN is typically 20 to 30% too narrow, by our tests."], "caution": "Some of these results are doubtful; see the notes after them.", "values": {"filled_shells": {"Zn 3d": {"electrons_per_atom": 9.9, "centre_eV": -4.14, "lower_mark_eV": -5.1, "upper_mark_eV": -1.9}, "Al 3p": {"electrons_per_atom": 0.7, "centre_eV": -3.25, "lower_mark_eV": -5.5, "upper_mark_eV": -1.1}, "Si 3p": {"electrons_per_atom": 0.9, "centre_eV": -4.04, "lower_mark_eV": -5.8, "upper_mark_eV": -1.6}, "O 2p": {"electrons_per_atom": 5.3, "centre_eV": -2.44, "lower_mark_eV": -5.6, "upper_mark_eV": -0.5}}, "shares_within_0.3_eV_of_the_valence_band_top_percent": {"O 2p": 91, "Zn 3d": 7, "the rest": 2}, "shares_within_0.3_eV_of_the_conduction_band_bottom_percent": {"O 2p": 5, "Al 3p": 5, "Si 3p": 1, "the rest": 89}, "shares_of_the_highest_filled_state_percent": {"O 2p": 91, "Zn 3d": 7, "the rest": 1}, "shares_of_the_lowest_empty_state_percent": {"O 2p": 3, "Al 3p": 2, "the rest": 95}}, "structure": {"cell": {"a": 10.868, "b": 11.058, "c": 5.59, "beta": 120.1}, "sites": [["Zn", "4e", 0, 0.1268, 0.25], ["Al", "8f", 0.2206, 0.0802, 0.1614], ["Si", "4e", 0, 0.7224, 0.25], ["O", "8f", 0.0774, 0.189, 0.0237], ["O", "8f", 0.1176, 0.3537, 0.7257], ["O", "8f", 0.1794, 0.0314, 0.4126]], "relaxed_in": "r²SCAN", "starting_structure": "a calculated one from the Alexandria database"}, "ground_state": {"method": "r²SCAN", "program": "our DFT code", "energy_above_hull_meV_per_atom": 102, "magnetic_order": "none"}, "notes_on_the_results": {"notes": ["The rest of the states lies in shells that aren't named, such as most elements' outer s, or in no orbital, as between the atoms. At the conduction-band bottom it is so large that the named shells are a poor description. Most metals' empty p shells aren't projected on, so their neighbours' counts and shares take in part of that weight."]}, "run_times": {"this_property": ["Our DFT code, r²SCAN single point with density of states (20 atoms, 80 k-points, 768-point k-mesh for the density of states): 33 s on 16 vCPUs (AMD EPYC)."]}}